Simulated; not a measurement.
{"formula": "Nd4InSbS9", "space_group": "P4_32_12", "property": "relaxed structure and ground state", "method": {"name": "PBEsol", "program": "VASP 6.6.1", "in_general": "The crystal is relaxed with density functional theory in VASP, a plane-wave PAW code, using PBEsol, a GGA functional, with spin. DFT starts from a learned potential's guess (PET-MAD or PET-OMat) where that lies near the starting structure, and from the starting structure too where the guess goes far. A few collinear magnetic orders are tried wherever a moment survives, and the relaxation keeps the starting symmetry unless such an order lowers it. All this is at 0 K, for perfectly ordered crystals, without zero-point energy, spin–orbit coupling, a Hubbard U or long-range dispersion forces. VASP gives the energies, forces and stresses, and our own optimiser moves the atoms and the cell, with the stress corrected for the finite cutoff.", "caveats": ["Holding 4f in the core can leave false steps in formation energy against La and Lu, which keep it in the valence. We haven't measured them in PBEsol. A frozen 4f shell overstates the lanthanides' contraction. In our r²SCAN tests against measured cells, insulators' volumes were typically 2% too large with Pr or Nd and 1 to 2% too small with Dy to Tm, against 0.5% too large with Y, La or Lu.", "Our PAW files hold the 4f electrons of Nd in the core, as those of a trivalent ion, so its 4f moments and levels are left out unless a method treats that shell by name."]}, "notes": ["Nd is calculated as trivalent, with its 4f electrons held in the core, so their moment and levels are left out.", "Holding 4f in the core can leave false steps in formation energy against La and Lu, which keep it in the valence. We haven't measured them in PBEsol. A frozen 4f shell overstates the lanthanides' contraction. In our r²SCAN tests against measured cells, insulators' volumes were typically 2% too large with Pr or Nd and 1 to 2% too small with Dy to Tm, against 0.5% too large with Y, La or Lu."], "values": {"volume_Å3_per_atom": 23.23, "density_g_per_cm3": 5.25, "formation_energy_eV_per_atom": -1.566, "band_gap_eV": 2.05, "least_direct_gap_eV": 2.07, "magnetic_order_without_4f_moments": "none"}, "structure": {"cell": {"a": 10.031, "c": 27.704}, "sites": [["Nd", "8b", 0.0005, 0.2326, 0.3004], ["Nd", "8b", 0.0104, 0.3496, 0.447], ["Nd", "8b", 0.0577, 0.7265, 0.5924], ["Nd", "8b", 0.0597, 0.2752, 0.588], ["In", "8b", 0.0131, 0.7965, 0.4535], ["Sb", "8b", 0.0112, 0.1433, 0.8061], ["S", "4a", 0.1975, 0.1975, 0], ["S", "4a", 0.8192, 0.8192, 0], ["S", "8b", 0.0015, 0.4954, 0.7812], ["S", "8b", 0.0045, 0.6018, 0.4004], ["S", "8b", 0.004, 0.9897, 0.3975], ["S", "8b", 0.0106, 0.177, 0.7116], ["S", "8b", 0.0217, 0.8084, 0.6996], ["S", "8b", 0.177, 0.701, 0.8734], ["S", "8b", 0.1909, 0.2985, 0.3718], ["S", "8b", 0.2007, 0.7913, 0.9936]], "relaxed_in": "PBEsol", "starting_structure": "a measured one from the Crystallography Open Database", "before_relaxation": {"space_group": "P4_32_12", "cell": {"a": 10.072, "c": 27.829}, "sites": [["Nd", "8b", 0.0016, 0.233, 0.3007], ["Nd", "8b", 0.0103, 0.3494, 0.4472], ["Nd", "8b", 0.0562, 0.7277, 0.5924], ["Nd", "8b", 0.0597, 0.2756, 0.5883], ["In", "8b", 0.013, 0.7957, 0.4531], ["Sb", "8b", 0.0092, 0.1414, 0.8054], ["S", "4a", 0.193, 0.193, 0], ["S", "4a", 0.8165, 0.8165, 0], ["S", "8b", 0.001, 0.4967, 0.7814], ["S", "8b", 0.0036, 0.6021, 0.401], ["S", "8b", 0.0047, 0.9904, 0.3989], ["S", "8b", 0.0099, 0.1771, 0.7112], ["S", "8b", 0.02, 0.812, 0.7003], ["S", "8b", 0.1766, 0.7015, 0.8736], ["S", "8b", 0.1899, 0.2981, 0.372], ["S", "8b", 0.1975, 0.7934, 0.9943]]}}, "measured": ["The calculation began from the structure of COD 4117408 (Zhao et al., Journal of the American Chemical Society, 2012, doi:10.1021/ja2109008)."], "notes_on_the_results": {"notes": ["Relaxed Nd₄InSbS₉: space group P4_32_12, 120 atoms in the primitive cell, 23.23 Å³ per atom, 5.25 g/cm³", "Neighbours: Nd1 has 8 S (6 at 2.78 to 2.86 and 2 at 3.38 to 3.42 Å) [1 more S at 3.63 Å]. Nd2 and Nd4 have 8 S (6 at 2.77 to 2.88 and 2 at 3.55 to 3.76 Å) [more S from 3.86 Å]. Nd3 has 8 S (7 at 2.77 to 3.10 and 1 at 3.70 Å). In has 4 S (2 at 2.45, 1 at 2.47 and 1 at 2.49 Å) [InS₄ tetrahedron, angles 104 to 113°]. Sb has 4 S at 2.46 to 2.87 Å [SbS₄, all to one side, with angles of 77 to 159°]. S1 has 2 In at 2.47 Å (108° apart) and 4 Nd (2 at 3.42 and 2 at 3.70 Å). S2 has 4 Nd (2 at 2.82 and 2 at 2.88 Å). S3 and S9 have 4 Nd at 2.77 to 2.87 Å. S4 has 1 In at 2.45 Å and 3 Nd (2 at 2.84 and 1 at 2.85 Å). S5 has 1 In at 2.49 Å, 2 Nd at 2.84 and 2.88 Å and 1 Sb at 2.87 Å. S6 has 2 Sb at 2.49 and 2.64 Å and 3 Nd (1 at 2.86, 1 at 3.55 and 1 at 3.60 Å). S7 has 1 Sb at 2.46 Å and 3 Nd (1 at 2.83, 1 at 2.86 and 1 at 3.10 Å). S8 has 4 Nd (1 at 2.77, 2 at 2.78 and 1 at 2.82 Å). S10 has 1 In at 2.45 Å and 4 Nd (2 at 2.86 to 2.92 and 2 at 3.38 to 3.76 Å). The shortest Nd–Sb distance is 3.78 Å, Sb–Sb 3.80 Å and Nd–In 3.90 Å.", "Formation energy: −1.566 eV per atom, from double hcp Nd (space group P6_3/mmc), tetragonal In (space group I4/mmm), rhombohedral Sb (space group R-3m) and orthorhombic S₈ (space group Fddd).", "Magnetism: no moments survive from a start with parallel spins. Nd's 4f moment is left out, since its 4f electrons are held in the core.", "Band gap (PBEsol): 2.05 eV, indirect, from Γ to M. The least direct gap is 2.07 eV, at Γ."]}, "run_times": {"this_calculation": ["The learned potential PET-OMat, first guess at the structure, which DFT may not use (120 atoms): 18 s on 4 vCPUs (Intel Xeon).", "VASP, PBEsol single point, 2 runs (120 atoms): 70 min (4 k-points, spin-polarised, light settings) and 2.9 h (18 k-points) on 32 vCPUs (AMD EPYC).", "The learned potential PET-OMat, finite-difference Hessian to precondition DFT's relaxation (120 atoms): 39 s on 4 vCPUs (AMD EPYC).", "VASP, PBEsol relaxation (120 atoms, 4 k-points, 4 steps): 2.2 h on 32 vCPUs (AMD EPYC).", "VASP, PBEsol single point with band energies (120 atoms, 9 k-points, bands at 39 k-points): 8.5 h on 32 vCPUs (Intel Xeon).", "Together these used 471 vCPU-hours."]}}